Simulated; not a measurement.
{"formula": "K2SiF6", "space_group": "Fm-3m", "property": "Bader charges", "method": {"name": "r²SCAN, with Bader's analysis of the density", "program": "our DFT code", "known_error": "In our tests on over 100 crystals, our DFT code's and VASP's mean charges of an element differed by 0.01 e in the median, and by about 0.3 e at most, in perchlorates, where our DFT code's match a calculation with all the electrons."}, "notes": ["A Bader charge is not an oxidation state: in a salt it's usually smaller, and in an alloy it also counts how the atoms share the space.", "Our own script averages the atoms' charges, and gives any maximum of the density on a bond between two like atoms of a non-metal or metalloid to those atoms.", "The remaining notes are on the crystal's structure and ground state.", "The gap of a halide in r²SCAN is typically 25 to 35% too narrow, by our tests."], "values": {"mean_charges_e": {"K": 0.92, "Si": 3.41, "F": -0.87}, "mean_basin_volumes_Å3": {"K": 18.6, "Si": 2.3, "F": 14.8}}, "structure": {"cell": {"a": 8.041}, "sites": [["K", "8c", 0.25, 0.25, 0.25], ["Si", "4a", 0, 0, 0], ["F", "24e", 0.2109, 0, 0]], "relaxed_in": "r²SCAN", "starting_structure": "a measured one from the Crystallography Open Database"}, "ground_state": {"method": "r²SCAN", "program": "our DFT code", "energy_above_hull_meV_per_atom": 0, "magnetic_order": "none"}, "run_times": {"this_property": ["Our DFT code, r²SCAN single point with Bader charges (9 atoms, 7×7×7 k-mesh): 6 s on 4 vCPUs (AMD EPYC)."]}}